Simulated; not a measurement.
{"formula": "Ca3In2As4", "space_group": "Pnnm", "property": "relaxed structure and formation energy", "method": {"name": "r²SCAN+rVV10", "program": "dft", "known_error": "On compounds with a large volume per atom in our tests, it missed measured formation enthalpies by 0.06 eV per atom and volumes by 1.7% on average. Its competing phases and elements may have used any of our builds. Put on one zero, their energies agreed within 0.13 meV per atom in nine of ten, but about one magnetic run in fifty ended in another state."}, "notes": ["A learned potential took the relaxation's first steps, and DFT finished it. No distortion of lower symmetry was looked for, except any that an order of spins or orbitals brings, so the crystal may be unstable against one.", "The hull is built from a list of measured and predicted phases of these elements, in the same method. Most of those were relaxed by a learned potential and then loosely by DFT, which in a few left the potential's cell as it was.", "A label such as Ca1 counts that element's sites, in the structure's order.", "The formation energy is relative to fcc Ca, fcc In and grey As."], "caution": "Some of these results are doubtful; see the notes after them.", "values": {"formation_energy_eV_per_atom": -1.04, "energy_above_hull_meV_per_atom": 0, "cohesive_energy_eV_per_atom": 3.73, "band_gap_eV": 0.66, "gap_is_direct": true, "least_direct_gap_eV": 0.66, "density_g_per_cm3": 4.7, "volume_Å3_per_atom": 25.48, "magnetic_order": "none", "dimensions_of_bonding": 3, "is_polar": false, "nearest_neighbours_Å": {"In–As": 2.64, "Ca–As": 2.92}, "neighbours": {"Ca1": "6 As (4 at 2.92 and 2 at 3.17 Å) [CaAs₆ octahedron, angles 85 to 95°]", "Ca2": "6 As at 2.95 to 3.37 Å [CaAs₆ octahedron, uneven bonds, angles 81 to 95°]", "In": "4 As (1 at 2.64, 1 at 2.68 and 2 at 2.69 Å) [InAs₄ tetrahedron, angles 101 to 113°]", "As1": "2 In at 2.69 Å (106° apart) and 5 Ca at 3.02 to 3.37 Å", "As2": "2 In at 2.64 and 2.68 Å and 4 Ca (2 at 2.92 and 2 at 2.95 Å)"}, "shortest_distances_of_other_pairs_Å": {"In–In": 3.39, "Ca–In": 3.51, "Ca–Ca": 3.64}, "lowest_mixture_of_other_formulas": [{"formula": "Ca5In2As6", "space_group": "Pbam", "share_of_atoms": 0.722, "formation_energy_eV_per_atom": -1.121, "structure_is_by_analogy": true}, {"formula": "CaIn2As2", "space_group": "P6_3/mmc", "share_of_atoms": 0.278, "formation_energy_eV_per_atom": -0.772, "structure_is_by_analogy": true}], "energy_above_that_mixture_meV_per_atom": -16}, "measured": ["Measured on Ca3In2As4 (orthorhombic): density 4.69 g/cm³ (calculated from X-ray cell)."], "structure": {"cell": {"a": 6.606, "b": 16.095, "c": 4.314}, "sites": [["Ca", "2a", 0, 0, 0], ["Ca", "4g", 0.2779, 0.1954, 0], ["In", "4g", 0.14, 0.4117, 0], ["As", "4g", 0.2289, 0.827, 0], ["As", "4g", 0.2576, 0.5708, 0]], "relaxed_in": "r²SCAN+rVV10", "before_relaxation": {"source": "a calculated one from the Materials Project", "space_group": "Pnnm", "cell": {"a": 6.664, "b": 16.185, "c": 4.333}, "sites": [["Ca", "2a", 0, 0, 0], ["Ca", "4g", 0.2773, 0.1954, 0], ["In", "4g", 0.1392, 0.4118, 0], ["As", "4g", 0.23, 0.8277, 0], ["As", "4g", 0.2565, 0.5705, 0]]}}, "notes_on_the_results": {"notes": ["With a gap as narrow as this crystal's, r²SCAN+rVV10 can put the wrong valley lowest, as it does in Ge.", "Through its 6 As, Ca1 shares faces with 2 Ca, edges with 2 Ca and 4 In, and corners with 10 Ca (Ca–As–Ca 125 to 148°) and 4 In. Through its 6 As, Ca2 shares a face with 1 Ca, edges with 6 Ca and 3 In, and corners with 7 Ca (Ca–As–Ca 125 to 168°) and 6 In. Through its 4 As, In shares edges with 5 Ca and 1 In, and corners with 8 Ca and 2 In (In–As–In 106°).", "Learned potentials relaxed some other structures of this formula and put them higher, and DFT didn't calculate them, so one may still be lower. The nearest is in space group C2/c, and is estimated to lie about 55 meV per atom higher.", "The relaxed crystal is itself among the listed phases, one from the Materials Project, and the Materials Project or the COD lists a sample in its space group.", "No moments survive from a start with parallel spins.", "The band gap is direct, at Γ.", "At its size, the gap in r²SCAN+rVV10 is typically 20 to 40% too narrow, by our tests, and can be under half the real one."]}, "run_times": {"relaxation_and_ground_state": ["r²SCAN+rVV10 single point (18 atoms, 24 k-points, spin-polarised): 25 s on 4 vCPUs (AMD EPYC).", "r²SCAN+rVV10 single point (18 atoms, 84 k-points): 9 s on 16 vCPUs (AMD EPYC).", "r²SCAN+rVV10 relaxation (18 atoms, 48 k-points, 5 steps): 15 s on 16 vCPUs (AMD EPYC).", "r²SCAN+rVV10 single point with band energies (18 atoms, 48 k-points, bands at 90 k-points): 22 s on 16 vCPUs (AMD EPYC).", "r²SCAN+rVV10 single point with band energies (18 atoms, 48 k-points, bands at 4 k-points): 21 s on 4 vCPUs (AMD EPYC).", "Together these used 15 vCPU-minutes."]}}